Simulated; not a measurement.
{"series": "Capture at the levels of Si_C–Si_C in diamond", "what_changes": "the charge", "about": "These values are gathered from the members' own records, and the series may have further members that aren't given here. A pair of members is compared in the methods that have both. The methods disagree on it if two put it in opposite orders, each by more than any stated margin, and it's otherwise too close to tell if one is within that margin. Signs are counted likewise. A percentage is null where the mean size is within the margin. Agreement between methods doesn't show that they're right.", "quantities": [{"quantity": "the level above the valence band, in eV", "methods_and_checks": ["DFT, in supercells of 120 to 224 sites, with the screened hybrid HSE06, r²SCAN with 1/ε∞ of exact exchange (DD-r²SCAN), the middle-range hybrid HISS and plain r²SCAN. Each has its own band edges and its own curves, along the line between the two charges' minima. A small v is a vacancy. HSE06's levels passed their lab check, missing 55 measured ones, mostly in Si, Ge and GaN, by 0.13 eV on average (10% of the gap), while HISS's and r²SCAN's failed it. HSE06's differences within a host missed by 0.14 eV, nearly their own mean size, its only three in oxides were about 0.4 eV too shallow, and no gate oxide or silicon nitride was checked."], "members": [{"member": "(+1/0)", "note": "Its own record has further notes.", "HSE06": 0.36, "DD-r²SCAN": 0.48, "HISS": 0.57, "r²SCAN": 0.01}, {"member": "(-1/-2)", "note": "-1 is never the stable charge. Its own record has further notes. In Si_C–Si_C(-2), Si has left its site.", "HSE06": 3.77, "DD-r²SCAN": 3.95, "HISS": 4.15, "r²SCAN": 3.31}], "agreement": {"margin": 0.03, "all methods": {"on_each_member's_sign": {"agree": 1, "disagree": 0, "too_close_to_tell": 1}, "on_each_pair's_order": {"agree": 1, "disagree": 0}}, "DD-r²SCAN against HSE06": {"on_each_member's_sign": {"agree": 2, "disagree": 0}, "on_each_pair's_order": {"agree": 1, "disagree": 0}, "mean_difference": 0.15, "mean_absolute_difference_as_percent_of_the_mean_size": 7.3, "mean_absolute_difference_in_changes_between_members_as_percent_of_their_mean_size": 1.8}, "HISS against HSE06": {"on_each_member's_sign": {"agree": 2, "disagree": 0}, "on_each_pair's_order": {"agree": 1, "disagree": 0}, "mean_difference": 0.295, "mean_absolute_difference_as_percent_of_the_mean_size": 14.3, "mean_absolute_difference_in_changes_between_members_as_percent_of_their_mean_size": 5.0}, "r²SCAN against HSE06": {"on_each_member's_sign": {"agree": 1, "disagree": 0, "too_close_to_tell": 1}, "on_each_pair's_order": {"agree": 1, "disagree": 0}, "mean_difference": -0.405, "mean_absolute_difference_as_percent_of_the_mean_size": 19.6, "mean_absolute_difference_in_changes_between_members_as_percent_of_their_mean_size": 3.2}}}, {"quantity": "the mean of the two charges' relaxation energies, in eV", "methods_and_checks": ["DFT, in supercells of 120 to 224 sites, with the screened hybrid HSE06, r²SCAN with 1/ε∞ of exact exchange (DD-r²SCAN), the middle-range hybrid HISS and plain r²SCAN. Each has its own band edges and its own curves, along the line between the two charges' minima. A small v is a vacancy. These missed their lab check: 20 in HSE06, mostly in GaN, were too large by 0.17 eV on average (53% of their mean), as an offset and not a factor, though changes within a host were good to 28%."], "members": [{"member": "(+1/0)", "note": "Its own record has further notes. r²SCAN's rests on an extended curve.", "HSE06": 0.38, "DD-r²SCAN": 0.39, "HISS": 0.45, "r²SCAN": 0.3}, {"member": "(-1/-2)", "note": "-1 is never the stable charge. Its own record has further notes. In Si_C–Si_C(-2), Si has left its site.", "HSE06": 0.45, "DD-r²SCAN": 0.49, "HISS": 0.57, "r²SCAN": 0.39}], "agreement": {"margin": 0.03, "all methods": {"on_each_member's_sign": {"agree": 2, "disagree": 0}, "on_each_pair's_order": {"agree": 1, "disagree": 0}}, "DD-r²SCAN against HSE06": {"on_each_member's_sign": {"agree": 2, "disagree": 0}, "on_each_pair's_order": {"agree": 1, "disagree": 0}, "mean_difference": 0.025, "mean_absolute_difference_as_percent_of_the_mean_size": 6.0, "mean_absolute_difference_in_changes_between_members_as_percent_of_their_mean_size": 42.9}, "HISS against HSE06": {"on_each_member's_sign": {"agree": 2, "disagree": 0}, "on_each_pair's_order": {"agree": 1, "disagree": 0}, "mean_difference": 0.095, "mean_absolute_difference_as_percent_of_the_mean_size": 22.9, "mean_absolute_difference_in_changes_between_members_as_percent_of_their_mean_size": 71.4}, "r²SCAN against HSE06": {"on_each_member's_sign": {"agree": 2, "disagree": 0}, "on_each_pair's_order": {"agree": 1, "disagree": 0}, "mean_difference": -0.07, "mean_absolute_difference_as_percent_of_the_mean_size": 16.9, "mean_absolute_difference_in_changes_between_members_as_percent_of_their_mean_size": 28.6}}}]}